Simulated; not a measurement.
{"formula": "ScIn(AsO4)2", "space_group": "I-4m2", "property": "band gap", "method": {"name": "HSE06, without phonons or spin–orbit coupling, but for the values that name the coupling", "program": "dft"}, "notes": ["Coordinates of k are in the reciprocal axes of the conventional cell."], "values": {"band_gap_eV": 4.86, "gap_type": "direct", "valence_top_at": "Γ", "conduction_bottom_at": "Γ", "least_direct_gap_eV": 4.86, "band_gap_with_spin_orbit_eV": 4.86}, "structure": {"cell": {"a": 6.783, "c": 6.158}, "sites": [["Sc", "2a", 0, 0, 0], ["In", "2c", 0, 0.5, 0.25], ["As", "2b", 0, 0, 0.5], ["As", "2d", 0, 0.5, 0.75], ["O", "8i", 0.1831, 0, 0.6855], ["O", "8i", 0.3123, 0, 0.0701]], "relaxed_in": "r²SCAN", "starting_structure": "a calculated one from the Alexandria database"}, "ground_state": {"method": "r²SCAN", "program": "dft", "energy_above_hull_meV_per_atom": 15, "band_gap_eV": 3.68, "magnetic_order": "none"}, "notes_on_the_results": {"notes": ["The valence bands are as high at a point near k = (0, 0, 0.14), to within 0.01 eV.", "Spin–orbit coupling doesn't change the gap in r²SCAN on this structure, and so is taken not to change HSE06's."], "on_the_method": {"known_error": "In our tests on crystals other than halides to which it gave 4 to 6 eV, HSE06 missed 14 measured band gaps by 0.4 eV on average, nearly always too narrow, and 28 edges of absorption by as much, either way."}}, "run_times": {"this_property": ["HSE06 single point with band energies (12 atoms, 32 k-points, bands at 1 k-point): 12 s on 16 vCPUs (AMD EPYC).", "r²SCAN+SOC single point with band energies (12 atoms, 4×4×4 k-mesh, with a search for the band edges over many further k-points): 14 s on 16 vCPUs (AMD EPYC).", "Together these used 6.9 vCPU-minutes.", "Of these, the runs added for a study of the band edges with spin–orbit coupling (methods run: r²SCAN+SOC) used 3.7 vCPU-minutes.", "A calculation may also rest on runs that weren't added for it."]}}